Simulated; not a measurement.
{"formula": "AgCu2GeF8", "space_group": "P-1", "property": "phonon spectrum", "method": {"name": "harmonic phonons by finite displacements in r²SCAN", "program": "Our DFT code for the forces and phonopy 4.13 for the interpolation, with our own scripts for the force constants and sums", "known_error": "In our tests of r²SCAN, 11 of 136 crystals with a measured structure had an imaginary mode, and in 7 crystals whose lowest mode was at 20i to 73i cm⁻¹, VASP's lay within 9 cm⁻¹ of it."}, "notes": ["The electrons are smeared by 0.15 eV, which weakens any anomaly that comes from the Fermi surface.", "The zone's boundary is listed only where a wave doubles the cell.", "r²SCAN can invent an imaginary mode in a magnetic metal: in our test it gave a stable ferromagnet (hcp Co) a large one, in two programs.", "The k-points can move a metal's low modes far: in our tests a denser mesh raised one by half in one metal, and made a large imaginary one real in another.", "The spectrum is that of this magnetic state, and weak moments that the real metal lacks could hide an instability.", "A negative frequency is an imaginary one.", "Wavevectors q are in the reciprocal axes of the conventional cell.", "The remaining notes are on the crystal's structure and ground state.", "Without a U, r²SCAN can turn an insulating oxide or halide with moments into a metal.", "r²SCAN can give a metal moments that are too large, or that the real one lacks, and can choose the wrong order."], "caution": "Some of these results are doubtful; see the notes after them.", "values": {"has_imaginary_modes": null, "highest_frequency_cm-1": 620, "optical_frequencies_at_gamma_cm-1": [33, 52, 69, 74, 98, 103, 110, 128, 133, 140, 148, 155, 179, 206, 238, 242, 262, 273, 280, 312, 317, 321, 333, 348, 358, 386, 424, 464, 476, 562, 578, 597, 620], "frequencies_at_zone_boundary_cm-1": {"q = (1/2, 0, 1/2)": [-9, 52, 54, 59, 69, 76, 93, 101, 116, 116, 120, 131, 149, 154, 169, 174, 186, 222, 240, 241, 274, 275, 303, 313, 332, 345, 357, 366, 391, 421, 460, 483, 558, 590, 597, 615], "q = (0, 1/2, 0)": [7, 36, 58, 63, 71, 75, 82, 99, 102, 112, 124, 125, 136, 144, 157, 189, 195, 229, 239, 269, 272, 288, 305, 319, 324, 343, 352, 373, 376, 427, 459, 484, 559, 587, 599, 613], "q = (0, 1/2, 1/2)": [17, 25, 55, 64, 65, 79, 81, 96, 100, 107, 114, 133, 140, 145, 174, 195, 214, 225, 234, 258, 278, 286, 309, 310, 330, 331, 346, 377, 395, 417, 461, 484, 557, 589, 601, 614], "q = (1/2, 1/2, 1/2)": [18, 40, 57, 57, 84, 87, 98, 100, 106, 124, 129, 137, 151, 151, 164, 178, 195, 205, 226, 259, 279, 291, 298, 317, 333, 345, 354, 365, 375, 429, 470, 492, 566, 586, 593, 608], "q = (1/2, 1/2, 0)": [21, 29, 57, 63, 73, 82, 83, 94, 115, 115, 125, 137, 137, 164, 182, 185, 205, 215, 228, 246, 276, 286, 290, 321, 328, 340, 357, 369, 393, 416, 472, 492, 565, 585, 592, 608], "q = (0, 0, 1/2)": [22, 38, 39, 48, 69, 76, 79, 93, 107, 111, 119, 124, 139, 139, 160, 196, 199, 210, 247, 258, 276, 296, 310, 311, 333, 338, 341, 350, 373, 435, 461, 475, 563, 580, 600, 619], "q = (1/2, 0, 0)": [27, 37, 63, 64, 70, 76, 77, 93, 112, 122, 132, 134, 146, 154, 165, 186, 197, 206, 228, 253, 263, 284, 308, 308, 320, 350, 360, 375, 378, 424, 456, 485, 560, 590, 593, 615]}, "dispersion_cm-1": {"(ζ, 0, 0)": {"ζ = 0": [0, 0, 0, 33, 52, 69, 74, 98, 103, 110, 128, 133, 140, 148, 155, 179, 206, 238, 242, 262, 273, 280, 312, 317, 321, 333, 348, 358, 386, 424, 464, 476, 562, 578, 597, 620], "ζ = 1/4*": [23, 31, 37, 46, 64, 70, 80, 102, 108, 117, 128, 134, 136, 152, 165, 181, 200, 224, 236, 254, 271, 281, 308, 310, 325, 341, 358, 364, 383, 424, 460, 480, 561, 584, 594, 618], "ζ = 1/2": [27, 37, 63, 64, 70, 76, 77, 93, 112, 122, 132, 134, 146, 154, 165, 186, 197, 206, 228, 253, 263, 284, 308, 308, 320, 350, 360, 375, 378, 424, 456, 485, 560, 590, 593, 615]}, "(0, ζ, 0)": {"ζ = 0": [0, 0, 0, 33, 52, 69, 74, 98, 103, 110, 128, 133, 140, 148, 155, 179, 206, 238, 242, 262, 273, 280, 312, 317, 321, 333, 348, 358, 386, 424, 464, 476, 562, 578, 597, 620], "ζ = 1/6*": [-2, 27, 29, 47, 53, 69, 74, 97, 102, 111, 127, 135, 143, 149, 154, 175, 211, 229, 240, 265, 277, 280, 309, 315, 329, 333, 347, 363, 382, 425, 465, 475, 563, 579, 597, 619], "ζ = 1/4*": [-1, 32, 39, 56, 58, 71, 76, 95, 103, 110, 126, 136, 143, 146, 157, 173, 215, 222, 239, 266, 277, 282, 306, 316, 329, 338, 347, 367, 379, 426, 465, 477, 562, 581, 598, 617], "ζ = 1/2": [7, 36, 58, 63, 71, 75, 82, 99, 102, 112, 124, 125, 136, 144, 157, 189, 195, 229, 239, 269, 272, 288, 305, 319, 324, 343, 352, 373, 376, 427, 459, 484, 559, 587, 599, 613]}, "(0, 0, ζ)": {"ζ = 0": [0, 0, 0, 33, 52, 69, 74, 98, 103, 110, 128, 133, 140, 148, 155, 179, 206, 238, 242, 262, 273, 280, 312, 317, 321, 333, 348, 358, 386, 424, 464, 476, 562, 578, 597, 620], "ζ = 1/4*": [19, 23, 36, 49, 50, 70, 75, 96, 103, 114, 121, 134, 139, 140, 160, 181, 206, 223, 246, 258, 278, 285, 311, 314, 329, 334, 345, 354, 379, 430, 462, 475, 563, 579, 598, 619], "ζ = 1/2": [22, 38, 39, 48, 69, 76, 79, 93, 107, 111, 119, 124, 139, 139, 160, 196, 199, 210, 247, 258, 276, 296, 310, 311, 333, 338, 341, 350, 373, 435, 461, 475, 563, 580, 600, 619]}}, "density_of_states": {"bin_width_cm-1": 40, "percent_of_modes": [5, 11, 12, 11, 6, 7, 6, 8, 9, 5, 3, 4, 2, 0, 8, 3], "percent_imaginary": 0.3}, "mean_frequency_cm-1": null, "zero_point_energy_meV_per_atom": null, "vibrational_entropy_J_per_K_mol_atoms": null, "isochoric_heat_capacity_J_per_K_mol_atoms": null}, "structure": {"cell": {"a": 4.558, "b": 4.957, "c": 7.105, "alpha": 77.58, "beta": 82.79, "gamma": 82.65}, "sites": [["Ag", "1a", 0, 0, 0], ["Cu", "2i", 0.404, 0.4954, 0.2171], ["Ge", "1b", 0, 0, 0.5], ["F", "2i", 0.1948, 0.8149, 0.7016], ["F", "2i", 0.2641, 0.8426, 0.3324], ["F", "2i", 0.2242, 0.2853, 0.4657], ["F", "2i", 0.3571, 0.2991, 1.0018]], "relaxed_in": "r²SCAN", "starting_structure": "a calculated one from the Alexandria database"}, "ground_state": {"method": "r²SCAN", "program": "our DFT code", "energy_above_hull_meV_per_atom": 80, "magnetic_order": "ferromagnetic", "kind_of_order_is_decided_in_this_method": false}, "notes_on_the_results": {"notes": ["The force constants are from frozen waves at 8 distinct wavevectors, on a superlattice that is at least 9 Å across. The softest waves were calculated again with more k-points. One more wave was calculated, where the interpolation was imaginary. 2 further waves were calculated apart, and the interpolation doesn't use them.", "It isn't settled whether any mode is imaginary. The lowest calculated mode is 9i cm⁻¹ at q = (1/2, 0, 1/2). That mode's stiffness is within the calculation's noise of zero. It has 77% of its kinetic energy on Ag and 15% on F. Ag moves furthest.", "The sums over the modes don't count as values, since they need every mode to be real, which is in doubt. With every imaginary mode, which is 0.3% of all, taken as a real one of the same size, the sums over the zone give a mean frequency of 255 cm⁻¹, a zero-point energy of 47.5 meV per atom, and at 298 K an entropy of 29.2 and a heat capacity of 21.3 J/(K·mol of atoms). The lowest gap in the spectrum runs from 395 to 416 cm⁻¹.", "It's calculated as a metal, without LO–TO splitting, so if the real crystal has a gap, the top of each band of modes may be too low.", "The forces are those of its calculated ferromagnetic order at 0 K.", "The dispersion's lines are in the reciprocal axes of the conventional cell, and run from Γ up to the wave that doubles the primitive cell. A point with * is interpolated, which is least sure for the lowest branches, and can make a real mode imaginary. On a superlattice under 10 Å across, a low mode with * can be off by half or more, as one was in our test of HfVGe. Here the interpolation may well make the lowest modes too soft.", "The remaining notes are on the crystal's structure and ground state.", "The magnetic order is undecided, since the lowest states are too close to rank with confidence.", "The ground state's Fermi level lies about 0.2 eV above a gap of about 0.9 eV, with 1 electron between them for every 12 atoms, and about 0.2 eV below a gap of about 0.6 eV, with 1 hole between them for every 12 atoms."]}, "run_times": {"this_property": ["Our DFT code, r²SCAN single point, 375 runs (spin-polarised): from 44 s (12 atoms, 480 k-points) to 33 min (96 atoms, 90 k-points) on 16 vCPUs, summing to 34 h.", "Our DFT code, r²SCAN single point, 17 runs (96 atoms, spin-polarised): from 4.5 min (60 k-points) to 22 min (90 k-points) on 32 vCPUs, summing to 3.3 h.", "phonopy, phonon spectrum and thermal properties from given force constants (12 atoms): 2 s on 4 vCPUs (AMD EPYC).", "phonopy, phonon density of states from given force constants (12 atoms): 3 s on 4 vCPUs (AMD EPYC).", "phonopy, phonon dispersion from given force constants (12 atoms): 2 s on 4 vCPUs (AMD EPYC).", "Together these used 654 vCPU-hours."]}}